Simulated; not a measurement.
{"formula": "Ti3Ag2In3", "space_group": "Immm", "property": "plasma frequency and Fermi velocity", "method": {"name": "r²SCAN", "program": "The DFT code and BoltzTraP2 26.3.1", "known_error": "In our tests on 28 metals, its plasma frequencies missed the measured ones by 13% in the median and were mostly too high, most of all in the magnets Fe and FeSn, at 1.7 and 2.6 times the measured."}, "notes": ["BoltzTraP2 interpolated the bands from 1518 irreducible k-points. The sums over the Fermi surface are at 300 K, without spin–orbit coupling, averaged over magnetic domains. The plasma frequency is Drude's, unscreened. All electrons are taken to have one mean free path λ, which isn't calculated. Correlations that make electrons heavier are left out.", "These are the figures of the magnetic order that is given, and can change much with that order.", "The remaining notes are on the crystal's structure and ground state.", "r²SCAN can give a metal moments that are too large, or that the real one lacks, and can choose the wrong order."], "values": {"plasma_frequency_eV": 2.19, "rms_fermi_velocity_1e5_m_per_s": 2.76, "resistivity_times_mean_free_path_1e-16_ohm_m2": 30.5, "lowest_plasma_frequency_eV": 1.57, "highest_plasma_frequency_eV": 2.56, "resistivity_times_mean_free_path_along_best_axis_1e-16_ohm_m2": 24.3, "resistivity_times_mean_free_path_along_worst_axis_1e-16_ohm_m2": 53.0}, "structure": {"cell": {"a": 4.254, "b": 4.354, "c": 16.097}, "sites": [["Ti", "2a", 0, 0, 0], ["Ti", "4j", 0.5, 0, 0.1246], ["Ag", "4i", 0, 0, 0.2481], ["In", "2c", 0.5, 0.5, 0], ["In", "4j", 0.5, 0, 0.3678]], "relaxed_in": "r²SCAN", "starting_structure": "a calculated one from the Alexandria database"}, "ground_state": {"method": "r²SCAN", "program": "dft", "energy_above_hull_meV_per_atom": 46, "magnetic_order": "antiferromagnetic"}, "notes_on_the_results": {"notes": ["The plasma frequency is 2.56 eV along a, 2.33 along b and 1.57 along c, with a root mean square of 2.19. On their own k-mesh, these sums have 0.45 states per eV and atom at the Fermi level.", "The resistivity times λ is 24.3 × 10⁻¹⁶ Ω m² along a, 26.0 along b and 53.0 along c, with a harmonic mean of 30.5."]}, "run_times": {"this_property": ["r²SCAN single point with band energies, 9 runs (16 atoms, 288 k-points, spin-polarised): from 56 s (bands at 92 k-points) to 2.0 min (bands at 506 k-points) on 16 vCPUs (AMD EPYC), summing to 13 min.", "BoltzTraP2, band interpolation and Boltzmann transport, 4 runs (16 atoms, 18 bands): from 4 s (213 irreducible k-points) to 16 s (1,518 irreducible k-points) on 4 vCPUs (AMD EPYC), summing to 30 s.", "Together these used 3.5 vCPU-hours."]}}